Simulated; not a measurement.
{"property": "how strain changes a hop's barrier", "host": "rock-salt MgO", "formula": "MgO", "defect": "Al on a site of Mg paired with a vacancy of Mg", "symbol": "Al_Mg–v_Mg", "method": "Plane-wave PAW DFT, in a supercell of 160 sites with one k-point away from Γ, Gaussian smearing of 0.01 eV and no symmetry, at 0 K and without vibrations, dispersion or spin–orbit coupling. The starts are the lowest form and the highest saddle of the lowest path for long-range travel that a search with elastic bands had found in r²SCAN, without strain and with an older build. That path keeps the vacancy within 4.3 Å of the guest. r²SCAN relaxed the atoms to 0.005 eV/Å without strain, and to 0.01 at each strain of the series. The saddle, to twice those forces, came from a minimum-mode search that tested its curvature and order once but not its ends, and was mostly followed by relaxations across that mode and our own Newton steps along it. HSE06 and PBEsol each moved the atoms again, without strain. Each method has its own lattice and elastic constants, and its cutoff's middle is 570 eV in r²SCAN, 510 eV in HSE06 and 510 eV in PBEsol. Each relaxed cell was searched for lower electronic states. A strained one starts from the unstrained structure and magnetic order, so another form may come lower under strain. Dipoles come from the stress less the perfect supercell's, averaged over the defect's own symmetry. Charged formation energies have Kumagai and Oba's correction, with r²SCAN's static permittivity and its slope in the strain. Their dipoles take the band edge's own slope, in place of the program's estimated offset. A barrier is a plain difference of energies.", "known_error": "This kind missed its check against measurements. The main methods missed five measured migration volumes, all small, by 93% of their mean size on average. Only one was in a host with a gap, germanium, where r²SCAN has the right sign but over twice the size. No saddle's anisotropy was checked. A migration volume can depend on the supercell's size, mostly in oxides and Ge. In r²SCAN a larger supercell changed 13 of 77 migration volumes by over 10% and 0.5 Å³, with a median of 19% among those. Ten of them were among the 32 in oxides, and two among the five in Ge.", "definitions": "Strain and stress are positive in tension. The conventional cell's a lies along x and its b in the plane of x and y, and tensors are listed as xx, yy, zz, yz, xz and xy. The elastic dipole is minus the formation energy's slope in the strain, with the atoms' chemical potentials fixed. The relaxation volume is that energy's slope in the pressure, where 1 Å³ is 6.24 meV/GPa. It's the crystal's change of volume at a fixed number of sites. An atom's listed neighbours are only its nearest, and may leave out bonds that are over about a tenth longer. So these volumes and the series leave out the new site that a vacancy's atom may take elsewhere, which its formation volume and enthalpy would include. A charged defect's values depend on where its electrons go, and have the Fermi level tied to the valence band's top unless they name the conduction band. Where a strain splits either edge, dipoles and slopes take its mean. The barrier is the saddle's energy over the lowest form's, which needn't lie beside it, and leaves out the defect's formation. The migration dipole is the saddle's less the mean over the lowest form's orientations, and a positive migration volume means that pressure raises the barrier. Under biaxial strain the crystal is a film on the named plane with a free face, and under uniaxial stress a bar along the named direction with free sides, both by linear elasticity. Slopes are for the printed orientation under each equivalent plane or direction. The series takes at each sign the one that lowers the energy most, as if the defect could turn, and does so for the form and the saddle separately, so it gives the easiest copy of this hop, which needn't be enough for long-range travel. The barrier's slopes hold only while a strain splits the lowest form's orientations by less than kT.", "notes": ["Another form lay within 0.15 eV of the lowest, and could fall below it under strain.", "This charge needn't be the stable one at a given Fermi level.", "The series changes the barrier by more than the margin at which the search met another saddle on this path. No such rival was strained, so at the larger strains this needn't be the barrier to travel."], "host_crystal": {"space_group": "Fm-3m", "a_b_c_Å": {"r²SCAN": [4.204, 4.204, 4.204], "HSE06": [4.202, 4.202, 4.202], "PBEsol": [4.215, 4.215, 4.215]}, "volume_per_atom_Å3": {"r²SCAN": 9.29, "HSE06": 9.27, "PBEsol": 9.36}, "bulk_modulus_GPa": {"r²SCAN": 167, "HSE06": 167, "PBEsol": 157}, "elastic_constants_in_r²SCAN_GPa": {"C11": 310, "C12": 95, "C44": 157}, "band_gap_eV": {"r²SCAN": 5.69, "HSE06": 6.55, "PBEsol": 4.62}, "gap_under_pressure_meV_per_GPa": {"r²SCAN": 61.2, "HSE06": 64.5, "PBEsol": 61.0}}, "lowest_form": {"charge": -1, "net_spin_μB": 0, "structure_in_r²SCAN": {"point_group_within_0.1_Å": "4mm", "in_words": "One Al has 6 O at 1.84 to 1.99 Å, and lies on a site of Mg, which in the perfect crystal has 6 neighbours at a mean 2.10 Å. A site of Mg, which in the perfect crystal has 6 neighbours at a mean 2.10 Å, is empty, with 6 O at 2.23 to 2.37 Å from its middle.", "nearest_atoms_Å": ["Al 0.00 0.00 -2.11", "O 0.00 0.00 -0.26", "O 0.00 0.00 -4.07", "O -1.99 0.00 -2.12", "O 0.00 1.99 -2.12", "O 0.00 -1.99 -2.12", "O 1.99 0.00 -2.12", "O 0.00 2.23 2.10", "O 0.00 -2.23 2.10", "O 2.23 0.00 2.10", "O -2.23 0.00 2.10", "O 0.00 0.00 4.35"]}, "Bader_charges_and_volumes_in_r²SCAN": "Al +2.58 e and 3.3 Å³; the perfect host's Mg +1.74 e and 4.4 Å³; the perfect host's O -1.74 e and 14.1 Å³", "elastic_dipole_eV": {"r²SCAN": [-1.9, -1.9, -0.6, 0.0, 0.0, 0.0], "HSE06": [-1.7, -1.7, -0.4, 0.0, 0.0, 0.0], "PBEsol": [-1.9, -1.9, -0.7, 0.0, 0.0, 0.0]}, "relaxation_volume_Å3": {"r²SCAN": -1.4, "HSE06": -1.2, "PBEsol": -1.5}, "relaxation_volume_with_the_Fermi_level_at_the_conduction_band_Å3": {"r²SCAN": -11.2, "HSE06": -11.5, "PBEsol": -11.3}}, "saddle": {"charge": -1, "net_spin_μB": 0, "structure_in_r²SCAN": {"point_group_within_0.1_Å": "m", "in_words": "One Al lies between the sites, with 3 O at 1.70 to 1.83 Å and 2 Mg at 2.45 Å. A site of Mg, which in the perfect crystal has 6 neighbours at a mean 2.10 Å, is empty, with 1 O at 2.04 Å and 5 O at 2.21 to 2.24 Å from its middle. A site of Mg, which in the perfect crystal has 6 neighbours at a mean 2.10 Å, is empty, with 1 O at 1.97 Å and 5 O at 2.15 to 2.23 Å from its middle.", "nearest_atoms_Å": ["Al 0.12 0.12 -0.33", "O -1.19 1.09 0.15", "O 1.09 -1.19 0.15", "O 0.90 0.90 -1.80", "O -0.96 -0.96 -1.86", "O 0.96 0.96 2.31", "O -1.10 -1.10 2.38", "O -3.35 -1.10 0.17", "O 0.97 3.21 0.16", "O 3.21 0.97 0.16", "O -1.10 -3.35 0.17", "Mg -1.26 1.10 -2.10", "Mg 1.09 -1.26 -2.10"]}, "Bader_charges_and_volumes_in_r²SCAN": "Al +2.54 e and 3.9 Å³", "elastic_dipole_eV": {"r²SCAN": [5.5, 5.5, 4.2, -0.8, -0.8, -5.4], "HSE06": [5.7, 5.7, 4.6, -0.8, -0.8, -5.2], "PBEsol": [5.1, 5.1, 3.7, -0.8, -0.8, -5.2]}, "relaxation_volume_Å3": {"r²SCAN": 4.8, "HSE06": 5.1, "PBEsol": 4.7}, "relaxation_volume_with_the_Fermi_level_at_the_conduction_band_Å3": {"r²SCAN": -5.0, "HSE06": -5.2, "PBEsol": -5.0}}, "hop": {"largest_moves_between_its_ends": "Al by (2.0, 2.0, 0.0) Å", "barrier_eV": {"r²SCAN": 2.23, "HSE06": 2.24, "PBEsol": 2.2}, "migration_dipole_eV": {"r²SCAN": [7.0, 7.0, 5.7, -0.8, -0.8, -5.4], "HSE06": [7.0, 7.0, 5.8, -0.8, -0.8, -5.2], "PBEsol": [6.6, 6.6, 5.2, -0.8, -0.8, -5.2]}, "migration_volume_Å3": {"r²SCAN": 6.3, "HSE06": 6.3, "PBEsol": 6.3}, "slopes_of_the_barrier": {"meV_per_%_of_biaxial_strain": {"(0 0 1)": {"r²SCAN": -105, "HSE06": -102, "PBEsol": -101}, "(0 1 0), (1 0 0)": {"r²SCAN": -84, "HSE06": -84, "PBEsol": -77}}, "meV_per_%_of_strain_under_uniaxial_stress": {"[1 1 0]": {"r²SCAN": 7, "HSE06": 6, "PBEsol": 7}, "[1 -1 0]": {"r²SCAN": -106, "HSE06": -103, "PBEsol": -102}, "[1 0 -1], [0 1 -1]": {"r²SCAN": -48, "HSE06": -49, "PBEsol": -44}, "[0 1 1], [1 0 1]": {"r²SCAN": -32, "HSE06": -31, "PBEsol": -28}}}, "classical_rates_with_an_assumed_prefactor_of_1e13_per_s": {"at_400_°C": {"log10_of_hops_per_s": {"r²SCAN": -3.7, "HSE06": -3.7, "PBEsol": -3.5}, "factor_at_1_GPa_of_pressure": {"r²SCAN": 0.51, "HSE06": 0.51, "PBEsol": 0.51}, "range_of_the_methods_in_decades": 0.3}}}, "agreement_of_the_methods": "Each of the defect's volumes and slopes has 3 methods. Of the 10 that aren't close to zero, they agree on every sign, and their range is a median 6% of the largest size.", "series_in_r²SCAN": {"hydrostatic_pressure": {"volume_change_%": [-1.5, 0.0, 1.5], "pressure_GPa": [2.58, 0.0, -2.42], "lowest_form": {"mean_distance_from_Al_to_its_6_nearest_O_Å": [1.956, 1.963, 1.969], "mean_distance_from_an_empty_site_of_Mg_to_its_neighbours_Å": [2.242, 2.258, 2.274]}, "saddle": {"mean_distance_from_Al_to_its_3_nearest_O_Å": [1.744, 1.746, 1.747], "mean_distance_from_an_empty_site_of_Mg_to_its_neighbours_Å": [2.16, 2.173, 2.186]}, "barrier_eV": [2.333, 2.234, 2.137]}, "biaxial_strain_on_(0 0 1)_unless_another_is_named": {"strain_%": [-2.0, -1.0, 0.0, 1.0, 2.0], "stress_GPa": [-7.88, -3.7, 0.0, 3.26, 6.12], "volume_change_per_unit_strain": 1.39, "lowest_form": {"plane": ["(0 0 1)", "(0 0 1)", null, "(0 1 0)", "(0 1 0)"], "mean_distance_from_Al_to_its_6_nearest_O_Å": [1.947, 1.955, 1.963, 1.968, 1.974], "mean_distance_from_an_empty_site_of_Mg_to_its_neighbours_Å": [2.229, 2.244, 2.258, 2.273, 2.288]}, "saddle": {"plane": ["(0 1 0)", "(0 1 0)", null, "(0 0 1)", "(0 0 1)"], "mean_distance_from_Al_to_its_3_nearest_O_Å": [1.747, 1.746, 1.746, 1.751, 1.756], "mean_distance_from_an_empty_site_of_Mg_to_its_neighbours_Å": [2.149, 2.161, 2.173, 2.185, 2.196]}, "barrier_eV": [2.415, 2.328, 2.234, 2.138, 2.046]}, "uniaxial_stress_along_[1 1 0]_unless_another_is_named": {"strain_%": [-1.0, 0.0, 1.0], "stress_GPa": [-3.4, 0.0, 3.19], "volume_change_per_unit_strain": 0.66, "lowest_form": {"direction": ["[1 1 0]", null, "[1 0 -1]"], "mean_distance_from_Al_to_its_6_nearest_O_Å": [1.959, 1.963, 1.965], "mean_distance_from_an_empty_site_of_Mg_to_its_neighbours_Å": [2.251, 2.258, 2.265]}, "saddle": {"direction": ["[1 1 0]", null, "[1 -1 0]"], "mean_distance_from_Al_to_its_3_nearest_O_Å": [1.745, 1.746, 1.75], "mean_distance_from_an_empty_site_of_Mg_to_its_neighbours_Å": [2.167, 2.173, 2.178]}, "barrier_eV": [2.234, 2.234, 2.133]}}, "run_times": ["r²SCAN relaxation and search for lower states of the perfect supercell, in the DFT code (160 atoms): 104 s on 8 vCPUs (AMD EPYC).", "r²SCAN relaxation and search for lower states, in the DFT code (159 atoms): 115 s on 8 vCPUs (AMD EPYC).", "r²SCAN relaxations and searches for lower states under strain of the perfect supercell, in the DFT code, 6 runs (160 atoms): 143 to 324 s each on 8 vCPUs (AMD EPYC).", "r²SCAN relaxations and searches for lower states under strain, in the DFT code (159 atoms): 732 s on 8 vCPUs (AMD EPYC).", "r²SCAN saddle search and search for lower states, in the DFT code (159 atoms): 509 s on 8 vCPUs (AMD EPYC).", "r²SCAN saddle searches and searches for lower states under strain, in the DFT code (159 atoms): 847 s on 8 vCPUs (AMD EPYC).", "HSE06 relaxation and search for lower states of the perfect supercell, in the DFT code (160 atoms): 27 s on one H100.", "HSE06 relaxation and search for lower states, in the DFT code (159 atoms): 23 s on one H200.", "HSE06 saddle search and search for lower states, in the DFT code (159 atoms): 30 s on one H100.", "PBEsol relaxation and search for lower states of the perfect supercell, in the DFT code (160 atoms): 60 s on 8 vCPUs (AMD EPYC).", "PBEsol relaxation and search for lower states, in the DFT code (159 atoms): 78 s on 8 vCPUs (AMD EPYC).", "PBEsol saddle search and search for lower states, in the DFT code (159 atoms): 255 s on 8 vCPUs (Intel Xeon)."]}